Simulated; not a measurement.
{"formula": "Bi2Mo3O12", "space_group": "P2_1/c", "property": "Seebeck coefficient against doping and temperature", "of": {"carriers": "holes"}, "method": {"name": "Boltzmann equation at a constant relaxation time, on r²SCAN's bands with spin–orbit coupling", "program": "The DFT code and BoltzTraP2 26.3.1", "known_error": "In our only tests with gaps over 1 eV in r²SCAN, on three oxides and TiCoSb, whose gaps reach 2.2 eV, it fell short of all 14 measured coefficients, typically by a third. Our checks add no k-points between the lines that a note describes, so a value can occasionally be off by several times what they show, above all where many bands cross near an edge, as in a supercell."}, "notes": ["Each mass is that of one parabolic band with as many holes and the same conductivity or Seebeck coefficient.", "The values without an axis are for grains of all orientations side by side. In so low a symmetry the axes are the conductivity's principal ones, which are found anew at each doping and temperature.", "While one sign of carrier conducts, the coefficient depends on how the relaxation time changes with energy, and not on its length. The second set of values has scattering in proportion to the density of states, which in doped crystals missed measurements by more, nearly always falling short, and sometimes had the wrong sign.", "The highest power factor is sought among the dopings of 10¹⁷ to 10²¹ per cm³ that give the coefficient the carriers' own sign, and leave the Fermi level within 0.5 eV of the gap.", "Doping only moves the Fermi level in the static crystal's bands, which is crude at 10²¹ per cm³. Phonon drag and polarons are left out, and whether the crystal can be so doped or so heated isn't calculated.", "The remaining notes are on the crystal's structure and ground state.", "With spin–orbit coupling a gap in r²SCAN is usually too narrow, so it needn't be nearer the real one than the gap without."], "caution": "The crystal's structure or ground state is in some doubt; see the notes after the results.", "values": {"net_doping_per_cm3": [1e+18, 1e+19, 1e+20, 1e+21], "seebeck_coefficient_microvolt_per_K": {"300 K": [619, 421, 226, 71], "600 K": [700, 501, 305, 121], "900 K": [739, 541, 343, 149]}, "seebeck_coefficient_with_scattering_by_density_of_states_microvolt_per_K": {"300 K": [574, 375, 179, 36], "600 K": [660, 462, 266, 99], "900 K": [716, 518, 321, 141]}, "seebeck_coefficient_by_axis_microvolt_per_K": {"best conducting": {"300 K": [616, 418, 224, 76], "600 K": [704, 506, 310, 128], "900 K": [748, 549, 352, 160]}, "second": {"300 K": [620, 422, 227, 56], "600 K": [691, 493, 295, 109], "900 K": [726, 528, 329, 133]}, "third": {"300 K": [623, 425, 232, null], "600 K": [null, null, null, null], "900 K": [null, null, null, null]}}, "conductivity_over_relaxation_time_1e18_per_ohm_m_s": {"300 K": [0.013, 0.13, 1.3, 8.3], "600 K": [0.0091, 0.091, 0.88, 7.0], "900 K": [0.0071, 0.071, 0.7, 6.0]}, "conductivity_over_relaxation_time_by_axis_1e18_per_ohm_m_s": {"best conducting": {"300 K": [0.02, 0.2, 1.9, 13], "600 K": [0.014, 0.14, 1.4, 11], "900 K": [0.011, 0.11, 1.1, 9.8]}, "second": {"300 K": [0.014, 0.13, 1.3, 8.1], "600 K": [0.009, 0.09, 0.87, 6.5], "900 K": [0.0067, 0.067, 0.66, 5.3]}, "third": {"300 K": [0.0058, 0.057, 0.55, null], "600 K": [null, null, null, null], "900 K": [null, null, null, null]}}, "fermi_level_below_the_valence_band_top_eV": {"300 K": [-0.13, -0.07, -0.01, 0.09], "600 K": [-0.32, -0.2, -0.08, 0.07], "900 K": [-0.52, -0.35, -0.16, 0.04]}, "conductivity_mass_in_electron_masses": {"300 K": [2.1, 2.1, 2.2, 3.4], "600 K": [3.1, 3.1, 3.2, 4.1], "900 K": [3.9, 4.0, 4.0, 4.7]}, "seebeck_mass_in_electron_masses": {"300 K": [2.6, 2.6, 2.6, 2.4], "600 K": [2.5, 2.5, 2.5, 2.3], "900 K": [2.2, 2.2, 2.2, 2.0]}, "highest_power_factor_over_relaxation_time_1e10_W_per_m_K2_s": {"300 K": 7.0, "600 K": 12, "900 K": 14}, "doping_at_that_power_factor_per_cm3": {"300 K": 2e+20, "600 K": 5e+20, "900 K": 6e+20}, "seebeck_coefficient_at_that_power_factor_microvolt_per_K": {"300 K": 172, "600 K": 179, "900 K": 187}, "gap_of_these_bands_eV": 2.72}, "structure": {"cell": {"a": 7.709, "b": 11.463, "c": 11.951, "beta": 114.61}, "sites": [["Bi", "4e", 0.09, 0.1294, 0.4181], ["Bi", "4e", 0.2634, 0.6329, 0.7562], ["Mo", "4e", 0.0435, 0.6139, 0.4191], ["Mo", "4e", 0.2601, 0.1321, 0.8006], ["Mo", "4e", 0.4241, 0.6501, 0.1073], ["O", "4e", 0.0444, 0.2087, 0.8007], ["O", "4e", 0.0606, 0.0542, 0.2394], ["O", "4e", 0.1276, 0.2108, 0.0783], ["O", "4e", 0.1345, 0.5493, 0.5777], ["O", "4e", 0.1564, 0.0584, 0.6603], ["O", "4e", 0.2219, 0.6962, 0.1489], ["O", "4e", 0.2319, 0.7043, 0.4328], ["O", "4e", 0.2962, 0.5606, 0.9791], ["O", "4e", 0.3035, 0.0289, 0.9111], ["O", "4e", 0.3754, 0.2069, 0.4284], ["O", "4e", 0.4568, 0.0503, 0.2799], ["O", "4e", 0.4881, 0.185, 0.7973]], "relaxed_in": "r²SCAN", "starting_structure": "a calculated one from the Materials Project"}, "ground_state": {"method": "r²SCAN", "program": "dft", "energy_above_hull_meV_per_atom": 0, "magnetic_order": "none"}, "notes_on_the_results": {"notes": ["The bands have a gap of 2.72 eV, against a gap of 2.90 eV without spin–orbit coupling.", "Within 0.3 eV of their top, the valence bands have maxima at a point near k = (0.12, 0, 0.4) (2 valleys), at Γ (one valley, 0.17 eV lower) and at the zone-boundary point k = (0, 0.5, 0) (one valley, 0.23 eV lower). Here k is in the reciprocal axes of the conventional cell. Valleys with a barrier of under 15 meV between them count as one. Where two bands cross, the interpolation can make the crossing look like a valley.", "The sums count the calculated bands' states within 1.2 eV of the band edges, with BoltzTraP2's limit on the Fermi function's argument (fd._FD_XMAX) set to 60. For the second set, our script finds the mean squared velocity at each energy in bins of 0.005 meV, on up to eight randomly shifted k-meshes.", "BoltzTraP2 interpolated the bands from 459 k-points that symmetry leaves distinct, and misses further points near the edges by about 1 meV. The crystal's lattice planes lie up to 11.5 Å apart, so each k-point near a band edge was put on a line of 16 across the zone, at right angles to those planes. As a check, the sums were repeated with lines of half as many, and with a Fourier series that is smoother from one line to the next, each time with other random shifts. That changes the given tables of Seebeck coefficients and conductivities by 5% or less, with a coefficient's size taken as at least 86 μV/K and at most 500. Any that it changes by over 5%, or doesn't give, is null, as is an axis's coefficient wherever its conductivity is. So is any mass or power factor that rests on one, or itself changes by over 10%, or whose best doping isn't settled.", "The remaining notes are on the crystal's structure and ground state.", "The ground state's band edges weren't searched for again with spin–orbit coupling, so its gap with that may be too wide.", "Without spin–orbit coupling, a wide gap in r²SCAN of an oxide of Bi is typically within about 10% of the measured edge of absorption."]}, "run_times": {"this_property": ["r²SCAN+SOC single point with band energies, 4 runs (68 atoms, 12 k-points): from 2.2 min (bands at 17 k-points) to 4.3 min (bands at 52 k-points) on 16 vCPUs (AMD EPYC), summing to 12 min.", "r²SCAN+SOC single point with band energies, 6 runs (68 atoms, 12 k-points): from 5.3 min (bands at 58 k-points) to 9.0 min (bands at 59 k-points) on 16 vCPUs (Intel Xeon), summing to 42 min.", "BoltzTraP2, band interpolation and Boltzmann transport, 3 runs (68 atoms, 52 bands): from 22 s (250 irreducible k-points) to 26 s (459 irreducible k-points) on 4 vCPUs (AMD EPYC), summing to 70 s.", "BoltzTraP2, band interpolation and search for valleys (68 atoms, 52 bands, 114 irreducible k-points): 2 s on 4 vCPUs (Intel Xeon).", "Together these used 15 vCPU-hours."]}}